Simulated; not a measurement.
{"formula": "ScPt", "space_group": "Pm-3m", "property": "relaxed structure and ground state", "method": {"name": "optB88-vdW", "program": "VASP 6.6.1", "in_general": "The crystal is relaxed with density functional theory in VASP, a plane-wave PAW code, using optB88-vdW, a nonlocal van der Waals functional, with spin. DFT starts from a learned potential's guess (PET-MAD or PET-OMat) where that lies near the starting structure, and from the starting structure too where the guess goes far. A few collinear magnetic orders are tried wherever a moment survives, and the relaxation keeps the starting symmetry unless such an order lowers it. All this is at 0 K, for perfectly ordered crystals, without zero-point energy, spin–orbit coupling or a Hubbard U. VASP gives the energies, forces and stresses, and our own optimiser moves the atoms and the cell, with the stress corrected for the finite cutoff."}, "values": {"volume_Å3_per_atom": 17.86, "density_g_per_cm3": 11.16, "formation_energy_eV_per_atom": -1.309, "band_gap_eV": 0.0, "magnetic_order": "none"}, "structure": {"cell": {"a": 3.294}, "sites": [["Sc", "1a", 0, 0, 0], ["Pt", "1b", 0.5, 0.5, 0.5]], "relaxed_in": "optB88-vdW", "starting_structure": "a measured one from the Crystallography Open Database", "before_relaxation": {"space_group": "Pm-3m", "cell": {"a": 3.268}, "sites": [["Sc", "1a", 0, 0, 0], ["Pt", "1b", 0.5, 0.5, 0.5]]}}, "measured": ["Measured at an unlisted temperature: a = 3.268 Å (Physical Review, Section A 137, 119, 1965; COD 1523662). The relaxed volume is 2.4% larger."], "notes_on_the_results": {"notes": ["Relaxed ScPt: space group Pm-3m, 2 atoms in the primitive cell, 17.86 Å³ per atom, 11.16 g/cm³", "Neighbours: Sc has 8 Pt at 2.85 Å and 6 Sc at 3.29 Å. Pt has 8 Sc at 2.85 Å and 6 Pt at 3.29 Å.", "Formation energy: −1.309 eV per atom, from hcp Sc (space group P6_3/mmc) and fcc Pt (space group Fm-3m).", "Magnetism: no moments. No lower state came from starting with parallel spins.", "Band gap (optB88-vdW): none, so it is a metal. The density of states at the Fermi level, averaged over about 0.1 eV, is 0.63 per eV per atom."]}, "run_times": {"this_calculation": ["VASP, optB88-vdW single point, 3 runs (2 atoms, light settings): from 11 s (1,024 k-points) to 41 s (1,024 k-points, spin-polarised) on 16 vCPUs (AMD EPYC), summing to 64 s.", "The learned potential PET-OMat, finite-difference Hessian to precondition DFT's relaxation, 2 runs (2 atoms): 12 to 18 s each on 4 vCPUs (AMD EPYC).", "VASP, optB88-vdW relaxation, 2 runs (2 atoms, 3 steps): 29 s (1,372 k-points) and 44 s (3,456 k-points) on 16 vCPUs (Intel Xeon).", "VASP, optB88-vdW single point with band energies (2 atoms, 1,372 k-points, bands at 118 k-points): 25 s on 16 vCPUs (AMD EPYC).", "Together these used 45 vCPU-minutes."]}}